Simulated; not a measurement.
{"formula": "PdSCl2", "space_group": "P-1", "property": "orbital make-up of the electronic states", "method": {"name": "r²SCAN+rVV10, with Löwdin's projections of the states", "program": "our DFT code", "known_error": "In our tests on 61 crystals, our DFT code and VASP agreed within 0.05 eV on a centre and 1 point on a share nine times in ten, but another choice of orbitals often changes a share by 10 to 60% of itself, and typically moves a centre by 0.1 eV, or by 0.3 for an early metal's d and 0.7 for a metal's p."}, "notes": ["Our DFT code projects the states on free atoms' orbitals, made orthogonal by Löwdin's method, and our own script averages over energy, so counts and shares are approximate.", "A shell's centre is the mean energy of the middle 80% of its filled states, over all its element's atoms, and its marks are the means around their 10% and 90% points. Its count includes its share of the bonds, so a formally empty shell has one too.", "Energies are from the valence-band top, and states are counted down to −12 eV, or −17 for S 3p and Cl 3p. A shell may have gaps between its marks, so its centre is a mean and needn't be a level. Weight in a distant band can pull a mark far out, and the centre too.", "The shares of the highest filled and the lowest empty state are means over any states that are degenerate with them. Those within 0.3 eV can differ, since a flatter band nearby can outweigh that state.", "The rest of the states lies in shells that aren't named, such as most elements' outer s, or in no orbital, as between the atoms. Most metals' empty p shells aren't projected on, so their neighbours' counts and shares take in part of that weight.", "The remaining notes are on the crystal's structure and ground state.", "In our tests on compounds of Rh, Ir, Pd, Pt or Au with oxygen or a halogen, the gap in r²SCAN+rVV10 was typically 30 to 50% narrower than HSE06's, which may itself be too wide."], "structure": {"cell": {"a": 3.979, "b": 6.421, "c": 7.63, "alpha": 69.77, "beta": 79.67, "gamma": 78.66}, "sites": [["Pd", "2i", 0.2542, 0.2553, -0.0001], ["S", "2i", 0.1274, 0.4838, 0.1798], ["Cl", "2i", 0.1556, 0.693, 0.5803], ["Cl", "2i", 0.3871, 0.0348, 0.7935]], "relaxed_in": "r²SCAN+rVV10", "starting_structure": "a calculated one, made by putting other elements into a structure from the Materials Project or the Crystallography Open Database and relaxing it with the learned potential PET-OMat"}, "values": {"filled_shells": {"Pd 4d": {"electrons_per_atom": 8.8, "centre_eV": -2.18, "lower_mark_eV": -5.0, "upper_mark_eV": -0.5}, "S 3p": {"electrons_per_atom": 4.0, "centre_eV": -4.05, "lower_mark_eV": -7.0, "upper_mark_eV": -0.5}, "Cl 3p": {"electrons_per_atom": 5.3, "centre_eV": -2.98, "lower_mark_eV": -5.6, "upper_mark_eV": -0.9}}, "shares_within_0.3_eV_of_the_valence_band_top_percent": {"Pd 4d": 44, "S 3p": 26, "Cl 3p": 23, "the rest": 7}, "shares_within_0.3_eV_of_the_conduction_band_bottom_percent": {"Pd 4d": 37, "S 3p": 34, "Cl 3p": 21, "the rest": 7}, "shares_of_the_highest_filled_state_percent": {"Pd 4d": 42, "Cl 3p": 27, "S 3p": 21, "the rest": 9}, "shares_of_the_lowest_empty_state_percent": {"Pd 4d": 38, "S 3p": 33, "Cl 3p": 20, "the rest": 8}}, "ground_state": {"method": "r²SCAN+rVV10", "program": "our DFT code", "energy_above_hull_meV_per_atom": 14, "magnetic_order": "none"}, "run_times": {"this_property": ["Our DFT code, r²SCAN+rVV10 single point with density of states (8 atoms, 140 k-points, 1,120-point k-mesh for the density of states): 14 s on 16 vCPUs (AMD EPYC)."]}}